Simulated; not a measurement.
{"material": "amorphous Ta₄₀Si₃₅Al₁₉Sr₆ oxide", "family": "silicate, aluminate and oxynitride glasses", "design": {"Al": 19, "Mg": 0, "Sr": 6, "La": 0, "Y": 0, "Sc": 0, "Ta": 40, "Ti": 0, "nitrogen": 0}, "nominal_atomic_percent": {"Ta": 13.14, "Si": 11.49, "Al": 6.24, "Sr": 1.97, "O": 67.16}, "method": "A learned potential (a NEP fitted to r²SCAN) cooled 16 melts of about 401 atoms from 3510 K at 7 K/ps in LAMMPS. Anions were kept from pairing in the melts, and any percentage of N in the name is of the anions. The densities and neighbours are the potential's, at 300 K, over the 16 that stayed amorphous. The mean coordination counts the anions around a cation, which lie within 2.4 Å of Al, 2.1 Å of Si, 3.3 Å of Sr and 2.6 Å of Ta. The neighbours are counted in the same way. The rest are means over small cells, which the potential quenched faster. r²SCAN in the DFT code relaxed the atoms without spin, in a cell whose volume the potential had set, and HSE06 was run on the result. A gap lies between a cell's highest filled and lowest empty levels at Γ, so tail and defect states count. The formation energy is from the elements' crystals and O₂ and N₂ molecules, with no correction. The quench is many orders of magnitude faster than any real melt's, and the glass has no hydrogen or pores, so a deposited film may be denser or lighter. This composition may crystallise or unmix when it is really melted.", "check_against_measurements": {"summary": "This method's density was compared with 56 measurements on bulk silicate, aluminate and oxynitride glasses, of which 23 were new after the potential's last refit. It was 4% low on average and 11% low at worst, in the only glass with Ta, and a change between two glasses was off by 3.7% (root mean square). Only one glass had Ti, and every one with nitrogen also had Mg, Sr, Sc, Y or La. The number density is the same quantity over the known mean mass, so it has the same errors. No deposited film was compared, and nor was any gap, formation energy or coordination number.", "properties": {"density": {"bar": "met", "least_change_taken_as_resolved": "8%"}, "number density": {"bar": "met", "least_change_taken_as_resolved": "8%"}}}, "density_g_per_cm3": {"mean": 4.496, "standard_error": 0.03}, "atoms_per_nm3": {"mean": 65.776, "standard_error": 0.446}, "mean_coordination": {"mean": 4.729, "standard_error": 0.013}, "formation_energy_ev_per_atom": {"mean": -2.996, "standard_error": 0.006}, "r2scan_gap_ev": {"mean": 3.978, "standard_error": 0.113}, "hse06_gap_ev": {"mean": 5.113, "standard_error": 0.117}, "each_glass_density_g_per_cm3": [4.403, 4.42, 4.689, 4.521, 4.592, 4.661, 4.647, 4.461, 4.43, 4.534, 4.402, 4.491, 4.356, 4.525, 4.24, 4.569], "neighbours": {"Al": {"O": {"number": 4.135, "distance_angstrom": 1.778}}, "Si": {"O": {"number": 4.003, "distance_angstrom": 1.627}}, "Sr": {"O": {"number": 7.307, "distance_angstrom": 2.717}}, "Ta": {"O": {"number": 5.257, "distance_angstrom": 1.967}}}, "small_cells": {"asked": 6, "relaxed": 6, "with_hse06": 6, "whose_relaxation_ended_early": 0, "with_crystalline_order": 0}, "run_times": ["a learned potential's quench at 7 K/ps in LAMMPS, 4 melts to a run, 4 runs (402 atoms): 2,476 to 3,783 s each on 4 vCPUs (AMD EPYC).", "a learned potential's quench of 6 small cells in LAMMPS (82 atoms): 303 s on 4 vCPUs (AMD EPYC).", "r²SCAN relaxation, 6 runs (79 to 82 atoms): 48 to 111 s each on 16 vCPUs (Intel Xeon).", "r²SCAN single point, 6 runs (79 to 82 atoms): 7 to 14 s each on 16 vCPUs (Intel Xeon).", "HSE06 single point, 6 runs (79 to 82 atoms): 22 to 62 s each on 16 vCPUs (Intel Xeon)."]}